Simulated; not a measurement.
{"material": "GaN with Zn on 16.7% of the cation sites and Hf on 16.7% of the cation sites, as a (0001) film at 0% biaxial strain", "series": ["GaN with 8 X on cation sites and 8 Hf on cation sites, in a cell of 48 formula units, as a film at 0% strain: the element X changes", "GaN with 8 Zn on cation sites and 8 X on cation sites, in a cell of 48 formula units, as a film at 0% strain: the element X changes", "GaN with n Zn on cation sites and n Hf on cation sites, in a cell of 48 formula units, as a film at 0% strain: the number n changes", "GaN with 8 Zn on cation sites and 8 Hf on cation sites, in a cell of 48 formula units, as a film: the strain changes"], "method": "Plane-wave PAW DFT in our DFT code, with static nuclei, in a neutral periodic cell of 48 formula units, Ga32Zn8Hf8N48. Structures were searched with the learned potential PET-MAD, which also proposed the steps, and relaxed on r²SCAN+rVV10's forces at the k-point (¼, ¼, ¼). Values in r²SCAN, PBEsol and LDA are each relaxed again in that functional, on its own lattice, and HSE06's are single points on the r²SCAN+rVV10 structures. Energies, gaps and charges are taken on four k-points that include Γ, after a search for lower electronic states, which also tries spin in the main method, and in the others if the gap is narrow. A gap is between the last filled and the first empty level there, a defect's included. The smooth cutoff is centred at 570 eV, or 510 eV in HSE06. The film is a bulk cell with no surfaces, whose plane is held at this strain from the same composition's stress-free wurtzite phase (positive is tensile). Its height is free. The cations are in one fixed quasi-random arrangement. Coordinations are Hoppe's effective ones, with their weighted bond lengths. The dopants' and vacancies' sites aren't searched again in the reversed state, so it can differ in energy. Uniform reversal is a climbing elastic band on which the columns of atoms along c are held in step. The atoms are otherwise free. A barrier is its top over the starting state. That top wasn't tested for a second unstable direction, so a lower way may lie beside it. The polarisation is half the charge that a reversal moves along c, by Berry phases. Those phases, and the images' and the reversed state's energies, are at (¼, ¼, ¼). The steepest slope is the field along c at which the band's own path would run downhill throughout. Nothing is relaxed in a field, so it only estimates the intrinsic coercive field. Real films switch by nuclei and moving walls, at lower fields. The free path holds no atoms, and its barrier depends on the cell's size. It was searched with PET-MAD, on which its way between the saddles rests. The other methods have only the saddle that is highest in the main one.", "known_errors": ["The checks against measurements give mean differences, for r²SCAN+rVV10 unless another method is named. Our marks were set beforehand. A value's is in brackets, and changes between compositions or stresses have to be within 50% of their size, with 80% going the right way.", "The polarisation, against the remanent one of AlScN, AlBN, AlYN, AlGdN, GaScN and ZnMgO films: 7% off on 15 values (mark 10%); the changes are 37% off; 6 of 6 go the right way. This met our marks.", "The steepest slope of a uniform reversal's energy against its polarisation, in stress-free cells, against alloy films' coercive fields: 4.0 times as large on 9 values (mark 50%). This missed our marks. In clamped AlScN it's 6 times. Films switch by nuclei and moving walls.", "That slope's relative changes, against those of coercive fields: the changes are 39% off; 12 of 14 go the right way. This met our marks.", "Barriers have no measured values. Other dopants weren't checked, nor the effects of vacancies.", "VASP's r²SCAN+rVV10 differs by 1% on 6 barriers (of 228 meV per formula unit on average).", "In undoped crystals, on 24 barriers (of 409 meV per formula unit on average), the differences from the RPA are 3% for r²SCAN+rVV10, 4% for r²SCAN, 8% for PBEsol, 4% for LDA and 2% for HSE06.", "The free path is searched twice, the second time harder, and the lower sound one is kept. ", "Our DFT code warns that the Berry phases' mesh is coarse, but 2×2×4 k-points changed 7 polarisations by 0.2% at most.", "Another quasi-random arrangement of the dopants changed 12 uniform barriers by 4% on average, and 19 meV per formula unit at most."], "starting_state": {"r²SCAN+rVV10": {"a_A": 3.259, "c_A": 5.213, "c_over_a": 1.6, "mean_u": 0.3814, "least_and_most_buckling_of_a_column_A": [0.47, 0.69], "volume_per_cation_site_A3": 23.97, "by_element": {"Ga": {"coordination": 3.9, "bond_A": 1.951, "bader_charge_e": 1.65}, "Zn": {"coordination": 3.9, "bond_A": 2.034, "bader_charge_e": 1.11}, "Hf": {"coordination": 4.0, "bond_A": 2.043, "bader_charge_e": 2.33}, "N": {"coordination": 3.9, "bond_A": 1.979, "bader_charge_e": -1.68}}, "mean_stress_in_the_plane_GPa": 0.0}, "gap_eV": {"r²SCAN+rVV10": 1.68, "HSE06": 2.54}}, "uniform_reversal": {"by the layered hexagonal structure": {"motion": "Each buckled layer flattens, and buckles the other way.", "barrier_meV_per_formula_unit": {"r²SCAN+rVV10": 373.6, "r²SCAN": 371.6, "PBEsol": 353.1, "LDA": 371.0, "HSE06": 381.2}, "polarisation_uC_per_cm2": {"r²SCAN+rVV10": 123.2, "r²SCAN": 122.9, "PBEsol": 123.2, "LDA": 125.6}, "steepest_slope_as_a_field_there_and_back_MV_per_cm": {"r²SCAN+rVV10": [30.8, 31.1], "r²SCAN": [30.5, 31.0], "PBEsol": [29.0, 29.4], "LDA": [30.9, 31.3]}, "reversed_state's_energy_meV_per_formula_unit": {"r²SCAN+rVV10": -3.9, "r²SCAN": -3.6, "PBEsol": -3.9, "LDA": -4.4}, "r²SCAN+rVV10": {"anions'_mean_travel_against_the_cations_A": 1.236, "effective_charge_of_an_anion_over_that_travel_e": -2.98, "images": {"charge_switched_uC_per_cm2": [0.0, 7.0, 24.1, 47.1, 70.9, 96.0, 123.0, 151.0, 178.8, 204.3, 225.9, 240.3, 246.5], "energy_meV_per_formula_unit": [0.0, 11.6, 65.0, 166.3, 269.3, 344.9, 373.8, 342.7, 254.5, 140.6, 48.7, 5.9, -3.9], "largest_force_left_eV_per_A": 0.04}}, "top": {"r²SCAN+rVV10": {"a_A": 3.259, "c_A": 4.997, "c_over_a": 1.533, "mean_u": 0.5002, "least_and_most_buckling_of_a_column_A": [-0.01, 0.01], "volume_per_cation_site_A3": 22.97, "by_element": {"Ga": {"coordination": 3.1, "bond_A": 1.866, "bader_charge_e": 1.68}, "Zn": {"coordination": 3.1, "bond_A": 1.922, "bader_charge_e": 1.11}, "Hf": {"coordination": 4.1, "bond_A": 2.038, "bader_charge_e": 2.35}, "N": {"coordination": 3.2, "bond_A": 1.899, "bader_charge_e": -1.7}}, "mean_stress_in_the_plane_GPa": -16.7}, "gap_eV": {"r²SCAN+rVV10": 1.74, "HSE06": 2.54}}}}, "lowest_free_path_found": {"search": "PET-MAD relaxed 10 paths, towards 1 reversed state. The one that was kept, by its r²SCAN+rVV10 top, began as the route by the layered hexagonal structure, taken by single columns. It has 17 high summits in PET-MAD, of which r²SCAN+rVV10 refined 1.", "barrier_meV_per_formula_unit": {"r²SCAN+rVV10": 96.6, "r²SCAN": 91.0, "PBEsol": 90.6, "LDA": 96.9, "HSE06": 88.3}, "r²SCAN+rVV10": {"barrier_eV_per_cell": 4.64, "barrier_over_the_lowest_uniform_one": 0.26, "columns_at_the_top": {"under a fifth of the way": 13, "on their way": 2, "over four fifths of the way": 9}}, "top": {"r²SCAN+rVV10": {"a_A": 3.259, "c_A": 5.293, "c_over_a": 1.624, "mean_u": 0.4795, "least_and_most_buckling_of_a_column_A": [-0.72, 0.71], "volume_per_cation_site_A3": 24.34, "by_element": {"Ga": {"coordination": 3.9, "bond_A": 1.942, "bader_charge_e": 1.66}, "Zn": {"coordination": 3.8, "bond_A": 2.017, "bader_charge_e": 1.1}, "Hf": {"coordination": 4.0, "bond_A": 2.046, "bader_charge_e": 2.35}, "N": {"coordination": 3.9, "bond_A": 1.97, "bader_charge_e": -1.68}}, "mean_stress_in_the_plane_GPa": -1.6}, "gap_eV": {"r²SCAN+rVV10": 1.7, "HSE06": 2.55}}}, "changes": {"from": "GaN with Zn on 16.7% of the cation sites and Hf on 16.7% of the cation sites, stress-free", "the barrier to uniform reversal by the layered hexagonal structure, in meV per formula unit": {"r²SCAN+rVV10": 91.8, "r²SCAN": 81.5, "PBEsol": 87.6, "LDA": 96.2, "HSE06": 98.0, "methods_agree_on_the_sign": "yes"}, "the barrier on the lowest free path found, in meV per formula unit": {"r²SCAN+rVV10": 9.3, "r²SCAN": 9.5, "PBEsol": 9.2, "LDA": 9.0, "HSE06": 11.3, "methods_agree_on_the_sign": "yes"}, "the polarisation that reverses by the layered hexagonal structure, in μC/cm²": {"r²SCAN+rVV10": 0.0, "r²SCAN": 0.0, "PBEsol": 0.0, "LDA": 0.0, "methods_agree_on_the_sign": "too close to tell"}}, "r²SCAN+rVV10_structure_at_the_top_by_the_layered_hexagonal_structure": {"cell_A": [[9.776, 0.0, 0.0], [0.0, 11.288, 0.0], [0.0, 0.0, 9.994]], "fractional_positions": {"Ga": "0.9967 0.0115 0.9703; 0.1678 0.2460 0.9666; 0.0010 0.1634 0.2268; 0.9889 0.0019 0.4687; 0.1629 0.2455 0.4725; 0.9986 0.1684 0.7121; 0.1647 0.4126 0.7143; 0.0014 0.6776 0.2124; 0.1664 0.9269 0.2190; 0.9956 0.4997 0.4660; 0.9934 0.6655 0.7242; 0.1641 0.9322 0.7204; 0.3293 0.1660 0.2307; 0.4975 0.4032 0.2299; 0.5021 0.2416 0.4843; 0.3393 0.4982 0.9646; 0.5078 0.7471 0.9531; 0.4961 0.9274 0.2067; 0.5106 0.7566 0.4884; 0.5007 0.9194 0.7329; 0.8313 0.2450 0.9632; 0.6624 0.1580 0.2198; 0.6664 0.9950 0.4744; 0.8282 0.2459 0.4772; 0.6667 0.1611 0.7235; 0.8341 0.4145 0.7178; 0.6646 0.5004 0.9537; 0.8319 0.9232 0.1933; 0.6702 0.5007 0.4888; 0.8305 0.7558 0.4744; 0.6749 0.6695 0.7254; 0.8315 0.9200 0.7473", "Zn": "0.1651 0.4116 0.2224; 0.3332 0.0008 0.9614; 0.3372 0.0050 0.4795; 0.3309 0.1638 0.7113; 0.5011 0.4137 0.7167; 0.3430 0.6626 0.7203; 0.6613 0.9943 0.9683; 0.8298 0.7557 0.9651", "Hf": "0.0039 0.4975 0.9728; 0.1753 0.7583 0.9418; 0.1674 0.7567 0.4957; 0.4967 0.2464 0.9571; 0.3361 0.6664 0.2201; 0.3365 0.4929 0.4775; 0.8317 0.4102 0.2245; 0.6709 0.6698 0.2165", "N": "0.9987 0.0014 0.2128; 0.1602 0.2467 0.2309; 0.9938 0.1662 0.4765; 0.1511 0.4137 0.4833; 0.9947 0.0038 0.7266; 0.1620 0.2497 0.7084; 0.9989 0.1758 0.9628; 0.1811 0.4122 0.9533; 0.0034 0.5125 0.1957; 0.1627 0.7600 0.2181; 0.9929 0.6623 0.4775; 0.1565 0.9264 0.4731; 0.9965 0.4988 0.7424; 0.1655 0.7531 0.7182; 0.0011 0.6730 0.9593; 0.1566 0.9260 0.9662; 0.3312 0.0008 0.2250; 0.5008 0.2427 0.2021; 0.3343 0.1768 0.4505; 0.5162 0.4066 0.4667; 0.3341 0.9955 0.7160; 0.5036 0.2455 0.7397; 0.3232 0.1649 0.9923; 0.5021 0.4243 0.9793; 0.3365 0.4896 0.2472; 0.5032 0.7637 0.2168; 0.3456 0.6726 0.4471; 0.5026 0.9151 0.4798; 0.3290 0.4977 0.6945; 0.5098 0.7482 0.7257; 0.3447 0.6603 0.9956; 0.4962 0.9079 0.9598; 0.6656 0.9960 0.2337; 0.8304 0.2358 0.2258; 0.6657 0.1630 0.4724; 0.8332 0.4153 0.4525; 0.6689 0.9980 0.7092; 0.8301 0.2521 0.7149; 0.6743 0.1615 0.9708; 0.8228 0.4106 0.9904; 0.6558 0.4926 0.2246; 0.8441 0.7605 0.2329; 0.6682 0.6639 0.4523; 0.8324 0.9168 0.4690; 0.6746 0.5041 0.7183; 0.8348 0.7543 0.7079; 0.6688 0.6617 0.9896; 0.8378 0.9218 0.9714"}}, "run_times": ["one route's r²SCAN+rVV10 relaxations and elastic bands in our DFT code, with starts and steps from PET-MAD (96 atoms): 736 s on 8 vCPUs (AMD EPYC 9755).", "a search for paths with PET-MAD, and its r²SCAN+rVV10 saddles in our DFT code, 2 runs (96 atoms): 2,146 to 5,710 s each on 16 vCPUs (Intel Xeon 6975P-C).", "r²SCAN+rVV10 single points in our DFT code, with a search for lower electronic states and Bader charges (96 atoms): 684 s on 8 vCPUs (AMD EPYC 9755).", "the phases, bands and saddle relaxed again in r²SCAN, in our DFT code, with steps from PET-MAD (96 atoms): 985 s on 8 vCPUs (AMD EPYC 9755).", "r²SCAN single points in our DFT code, with a search for lower electronic states (96 atoms): 393 s on 8 vCPUs (AMD EPYC 9755).", "the phases, bands and saddle relaxed again in PBEsol, in our DFT code, with steps from PET-MAD (96 atoms): 593 s on 8 vCPUs (AMD EPYC 9755).", "PBEsol single points in our DFT code, with a search for lower electronic states (96 atoms): 107 s on 8 vCPUs (AMD EPYC 9755).", "the phases, bands and saddle relaxed again in LDA, in our DFT code, with steps from PET-MAD (96 atoms): 466 s on 8 vCPUs (AMD EPYC 9755).", "LDA single points in our DFT code, with a search for lower electronic states (96 atoms): 113 s on 8 vCPUs (AMD EPYC 9755).", "HSE06 single points in our DFT code, with a search for lower electronic states (96 atoms): 36 s on one H100.", "r²SCAN+rVV10 single points in our DFT code, with a search for lower electronic states and Berry phases (96 atoms): 662 s on 8 vCPUs (AMD EPYC 9755).", "r²SCAN single points in our DFT code, with a search for lower electronic states and Berry phases (96 atoms): 741 s on 8 vCPUs (AMD EPYC 9755).", "PBEsol single points in our DFT code, with a search for lower electronic states and Berry phases (96 atoms): 187 s on 8 vCPUs (AMD EPYC 9755).", "LDA single points in our DFT code, with a search for lower electronic states and Berry phases (96 atoms): 225 s on 8 vCPUs (AMD EPYC 9755)."]}